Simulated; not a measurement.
{"material": "Ni(111) on TaN(11−20) (ε-TaN structure)", "family": "metal films on conducting carbides and nitrides", "design": {"metal": "Ni(111)", "substrate": "epsilon-TaN(11-20)"}, "interface": "Ni(111) on TaN(11−20) (ε-TaN structure)", "metal_structure": "fcc", "model": "A clean film on a clean face, at 0 K. It is strained to a common cell with at least six of its atoms to a layer, and never to a smaller one or a multiple of that, even where the two lattices match, so it usually meets the face at many different sites. The work of adhesion is the work to part them, or twice the metal's surface energy if that is less. The contact angle follows from it by the Young–Dupré equation.", "method": "r²SCAN+rVV10 with PAW at 450 eV, in the DFT code. The learned potential PET-MAD searched for the face's reconstruction and the film's placing, and DFT relaxed the lowest that it found, with the ceramic's lower half held and the film's outer layers rigid. There is no dipole correction. Each material's crystal and surface energy, and an insulator's band edges, were calculated once beforehand, and aren't among this design's timed runs.", "check_against_measurements": {"summary": "The work of adhesion was compared with published wetting, mostly read at second hand (Samsonov 1980, Xiao 1996, Nicholas 1998, Frage 2002, and others). Nearly all is of liquid drops, whose works were divided by 0.78, the median ratio of the liquids' measured tensions to the calculated surface energies. Only six pairs on these crystals were scored, too few for a verdict. Changes between Ag, Cu, Co and Ni on TiN were 0.89 J/m² off, against 1.68 for predicting none. The one change of substrate was 2.7 J/m² off, against a single doubtful angle for Co on ZrN, so the least change is supported only for a change of metal. On TiN and TiC, Ag, Cu, Co and Sn came out 0.5 to 1.2 J/m² too high. Pairs that reacted in the laboratory or were disputed were left out, though some are allowed here, such as Co on TiC. The angle was not scored, and the height is unchecked. Those six are all on the rock salt structure. Two that were found later, Cu on Mo₂C and Ag on Ti₂SnC, were missed by 0.1 and 0.2 J/m². The second was calculated to wet fully, so its value is just twice silver's surface energy. The other structures are unchecked, as are films of Sb, Bi and compounds.", "properties": {"work of adhesion": {"bar": "missed, with an error in a change of 1.30 J/m² where at most 0.45 was allowed, on 4 independent changes where 8 were needed", "least_change_taken_as_resolved": "1.5 J/m²"}}}, "warnings": ["The pair was screened for reactions by a potential with no spin, which can miss this metal's."], "work_of_adhesion_J_per_m2": 2.95, "work_to_part_J_per_m2": 2.95, "work_to_part_before_sides_relax_J_per_m2": 3.14, "work_to_part_by_PET_MAD_J_per_m2": 2.61, "given_back_as_sides_relax_J_per_m2": {"film": 0.16, "ceramic": 0.03}, "contact_angle_degrees": 79, "metal_surface_energy_J_per_m2": 2.47, "ceramic_surface_energy_mean_of_both_faces_J_per_m2": 2.79, "first_layer_above_highest_ceramic_atom_angstrom": 1.85, "first_layer_to_nearest_ceramic_atom": {"Ni–Ta": {"least_angstrom": 2.68, "mean_angstrom": 2.84, "film_atoms": 15, "film_atoms_near_the_least": 12, "near_means_within_angstrom": 0.35}, "Ni–N": {"least_angstrom": 1.87, "mean_angstrom": 2.2, "film_atoms": 15, "film_atoms_near_the_least": 9, "near_means_within_angstrom": 0.35}}, "in_the_top_angstrom_of_a_cell_of_the_bare_face": "3 N and 3 Ta", "area_angstrom2": 78.3, "film_principal_strains": [0.0268, -0.0228], "angle_as_laid_between_film_shortest_in_plane_bond_and_face_shortest_repeat_degrees": 14.5, "k_mesh": [3, 3, 1], "crystals": ["TaN is indexed in P-62m, with a = 5.189 Å, c = 2.904 Å, as DFT relaxed it. It started from the Crystallography Open Database's entry 2106407, which PET-MAD relaxed first."], "structure_relaxed_by_PET_MAD": {"cell_angstrom": [[0.0, 8.713, 0.0], [-8.988, 0.0, 0.0], [0.0, 0.0, 28.015]], "elements": ["Ta", "Ta", "Ta", "Ta", "Ta", "Ta", "Ta", "Ta", "Ta", "N", "N", "N", "N", "N", "N", "N", "N", "N", "Ta", "Ta", "Ta", "Ta", "Ta", "Ta", "Ta", "Ta", "Ta", "N", "N", "N", "N", "N", "N", "N", "N", "N", "Ta", "Ta", "Ta", "Ta", "Ta", "Ta", "Ta", "Ta", "Ta", "N", "N", "N", "N", "N", "N", "N", "N", "N", "Ta", "Ta", "Ta", "Ta", "Ta", "Ta", "Ta", "Ta", "Ta", "N", "N", "N", "N", "N", "N", "N", "N", "N", "Ni", "Ni", "Ni", "Ni", "Ni", "Ni", "Ni", "Ni", "Ni", "Ni", "Ni", "Ni", "Ni", "Ni", "Ni", "Ni", "Ni", "Ni", "Ni", "Ni", "Ni", "Ni", "Ni", "Ni", "Ni", "Ni", "Ni", "Ni", "Ni", "Ni", "Ni", "Ni", "Ni", "Ni", "Ni", "Ni", "Ni", "Ni", "Ni", "Ni", "Ni", "Ni", "Ni", "Ni", "Ni", "Ni", "Ni", "Ni", "Ni", "Ni", "Ni", "Ni", "Ni", "Ni", "Ni", "Ni", "Ni", "Ni", "Ni", "Ni"], "positions_angstrom": [[-2.825, 1.452, 6.363], [-2.825, 4.356, 6.363], [-2.825, 7.26, 6.363], [-0.002, 0.0, 6.491], [-0.002, 2.905, 6.491], [-0.002, 5.809, 6.491], [-6.167, 1.452, 6.363], [-6.167, 4.356, 6.363], [-6.167, 7.26, 6.363], [-4.496, 8.713, 6.464], [-4.496, 2.904, 6.464], [-4.496, 5.808, 6.464], [-7.264, 8.712, 5.5], [-7.264, 2.904, 5.5], [-7.264, 5.808, 5.5], [-1.728, 0.0, 5.5], [-1.728, 2.904, 5.5], [-1.728, 5.809, 5.5], [-7.449, 1.452, 8.846], [-7.449, 4.356, 8.846], [-7.449, 7.26, 8.846], [-4.494, 8.713, 8.682], [-4.494, 2.904, 8.682], [-4.494, 5.808, 8.682], [-1.54, 1.452, 8.845], [-1.54, 4.356, 8.845], [-1.54, 7.26, 8.845], [-0.0, 8.712, 9.249], [-0.0, 2.904, 9.249], [-0.0, 5.808, 9.249], [-2.729, 0.0, 9.819], [-2.729, 2.904, 9.819], [-2.729, 5.808, 9.819], [-6.259, 0.0, 9.819], [-6.259, 2.904, 9.819], [-6.259, 5.808, 9.819], [-2.989, 1.455, 11.399], [-2.991, 4.356, 11.407], [-2.994, 7.262, 11.396], [-0.002, 0.003, 11.34], [-0.011, 2.901, 11.34], [-0.006, 5.809, 11.336], [-6.007, 1.453, 11.398], [-6.002, 4.359, 11.396], [-6.006, 7.264, 11.407], [-4.501, 0.001, 12.223], [-4.493, 2.903, 12.223], [-4.497, 5.808, 12.252], [-7.269, 0.001, 12.383], [-7.27, 2.903, 12.351], [-7.262, 5.815, 12.355], [-1.728, 0.002, 12.353], [-1.728, 2.905, 12.386], [-1.735, 5.803, 12.357], [-7.472, 1.458, 13.966], [-7.466, 4.362, 13.93], [-7.479, 7.264, 13.967], [-4.498, 1.455, 13.971], [-4.499, 4.36, 14.014], [-4.497, 7.262, 14.014], [-1.525, 1.452, 13.966], [-1.517, 4.36, 13.968], [-1.531, 7.261, 13.931], [-0.029, -0.023, 14.587], [0.022, 2.934, 14.584], [-0.006, 5.815, 14.502], [-3.018, 0.003, 14.589], [-3.029, 2.888, 14.673], [-2.995, 5.829, 14.676], [-5.964, 0.023, 14.673], [-5.982, 2.914, 14.588], [-5.998, 5.793, 14.674], [-10.225, 10.481, 16.658], [-9.532, 8.235, 16.377], [-9.02, 14.551, 16.38], [-8.505, 12.149, 16.378], [-12.55, 11.133, 16.432], [-12.02, 8.747, 16.45], [-11.478, 6.362, 16.426], [-10.816, 12.804, 16.648], [-15.019, 11.653, 16.45], [-14.476, 9.262, 16.435], [-13.812, 6.996, 16.668], [-13.216, 13.397, 16.67], [-7.816, 9.904, 16.654], [-16.209, 7.586, 16.65], [-15.545, 14.033, 16.421], [-9.743, 11.839, 18.565], [-9.181, 9.483, 18.568], [-8.598, 7.164, 18.509], [-7.967, 13.565, 18.418], [-12.174, 12.392, 18.577], [-11.593, 10.072, 18.531], [-10.952, 7.76, 18.435], [-10.346, 14.172, 18.512], [-14.591, 12.976, 18.532], [-13.955, 10.663, 18.445], [-13.347, 8.364, 18.529], [-12.736, 14.746, 18.579], [-16.348, 11.269, 18.521], [-15.739, 8.933, 18.574], [-15.178, 6.581, 18.576], [-9.322, 13.175, 20.513], [-8.722, 10.851, 20.513], [-8.123, 8.528, 20.513], [-7.524, 6.204, 20.513], [-11.718, 13.756, 20.513], [-11.119, 11.432, 20.513], [-10.52, 9.109, 20.513], [-9.921, 6.785, 20.513], [-14.115, 14.336, 20.513], [-13.516, 12.013, 20.513], [-12.916, 9.69, 20.513], [-12.317, 7.366, 20.513], [-15.912, 12.594, 20.513], [-15.313, 10.27, 20.513], [-14.714, 7.947, 20.513], [-10.12, 10.464, 22.514], [-9.521, 8.141, 22.514], [-8.922, 14.53, 22.514], [-8.323, 12.207, 22.514], [-12.517, 11.045, 22.514], [-11.918, 8.722, 22.514], [-11.319, 6.398, 22.514], [-10.72, 12.788, 22.514], [-14.914, 11.626, 22.514], [-14.315, 9.302, 22.514], [-13.715, 6.979, 22.514], [-13.116, 13.368, 22.514], [-7.724, 9.883, 22.514], [-16.112, 7.56, 22.514], [-15.513, 13.949, 22.514]]}, "structure_relaxed_by_DFT": {"cell_angstrom": [[0.0, 8.713, 0.0], [-8.988, 0.0, 0.0], [0.0, 0.0, 28.015]], "elements": ["Ta", "Ta", "Ta", "Ta", "Ta", "Ta", "Ta", "Ta", "Ta", "N", "N", "N", "N", "N", "N", "N", "N", "N", "Ta", "Ta", "Ta", "Ta", "Ta", "Ta", "Ta", "Ta", "Ta", "N", "N", "N", "N", "N", "N", "N", "N", "N", "Ta", "Ta", "Ta", "Ta", "Ta", "Ta", "Ta", "Ta", "Ta", "N", "N", "N", "N", "N", "N", "N", "N", "N", "Ta", "Ta", "Ta", "Ta", "Ta", "Ta", "Ta", "Ta", "Ta", "N", "N", "N", "N", "N", "N", "N", "N", "N", "Ni", "Ni", "Ni", "Ni", "Ni", "Ni", "Ni", "Ni", "Ni", "Ni", "Ni", "Ni", "Ni", "Ni", "Ni", "Ni", "Ni", "Ni", "Ni", "Ni", "Ni", "Ni", "Ni", "Ni", "Ni", "Ni", "Ni", "Ni", "Ni", "Ni", "Ni", "Ni", "Ni", "Ni", "Ni", "Ni", "Ni", "Ni", "Ni", "Ni", "Ni", "Ni", "Ni", "Ni", "Ni", "Ni", "Ni", "Ni", "Ni", "Ni", "Ni", "Ni", "Ni", "Ni", "Ni", "Ni", "Ni", "Ni", "Ni", "Ni"], "positions_angstrom": [[-2.825, 1.452, 6.363], [-2.825, 4.356, 6.363], [-2.825, 7.26, 6.363], [-0.002, 0.0, 6.491], [-0.002, 2.905, 6.491], [-0.002, 5.809, 6.491], [-6.167, 1.452, 6.363], [-6.167, 4.356, 6.363], [-6.167, 7.26, 6.363], [-4.496, 8.713, 6.464], [-4.496, 2.904, 6.464], [-4.496, 5.808, 6.464], [-7.264, 8.712, 5.5], [-7.264, 2.904, 5.5], [-7.264, 5.808, 5.5], [-1.728, 0.0, 5.5], [-1.728, 2.904, 5.5], [-1.728, 5.809, 5.5], [-7.449, 1.452, 8.846], [-7.449, 4.356, 8.846], [-7.449, 7.26, 8.846], [-4.494, 8.713, 8.682], [-4.494, 2.904, 8.682], [-4.494, 5.808, 8.682], [-1.54, 1.452, 8.845], [-1.54, 4.356, 8.845], [-1.54, 7.26, 8.845], [-0.0, 8.712, 9.249], [-0.0, 2.904, 9.249], [-0.0, 5.808, 9.249], [-2.729, 0.0, 9.819], [-2.729, 2.904, 9.819], [-2.729, 5.808, 9.819], [-6.259, 0.0, 9.819], [-6.259, 2.904, 9.819], [-6.259, 5.808, 9.819], [-2.994, 1.454, 11.397], [-2.998, 4.356, 11.407], [-3.004, 7.261, 11.395], [0.002, 0.002, 11.331], [-0.005, 2.904, 11.331], [-0.002, 5.809, 11.328], [-5.996, 1.452, 11.397], [-5.986, 4.358, 11.395], [-5.992, 7.262, 11.407], [-4.498, 0.004, 12.206], [-4.492, 2.902, 12.206], [-4.495, 5.81, 12.231], [-7.255, -0.0, 12.366], [-7.255, 2.905, 12.339], [-7.249, 5.813, 12.342], [-1.737, 0.002, 12.34], [-1.736, 2.908, 12.367], [-1.742, 5.806, 12.343], [-7.464, 1.457, 13.955], [-7.465, 4.359, 13.916], [-7.47, 7.261, 13.956], [-4.495, 1.454, 13.949], [-4.499, 4.357, 13.988], [-4.493, 7.264, 13.989], [-1.526, 1.451, 13.954], [-1.522, 4.359, 13.958], [-1.526, 7.261, 13.917], [-0.025, -0.018, 14.542], [0.02, 2.927, 14.541], [-0.003, 5.811, 14.468], [-3.01, 0.004, 14.559], [-3.024, 2.889, 14.634], [-2.989, 5.828, 14.633], [-5.968, 0.021, 14.634], [-5.984, 2.907, 14.559], [-6.004, 5.794, 14.631], [-10.218, 10.466, 16.62], [-9.523, 8.217, 16.37], [-9.01, 14.542, 16.375], [-8.485, 12.14, 16.371], [-12.535, 11.117, 16.416], [-12.005, 8.736, 16.426], [-11.462, 6.352, 16.403], [-10.803, 12.797, 16.607], [-15.005, 11.639, 16.426], [-14.461, 9.246, 16.416], [-13.796, 6.983, 16.631], [-13.205, 13.38, 16.632], [-7.799, 9.891, 16.617], [-16.197, 7.564, 16.608], [-15.531, 14.013, 16.402], [-9.745, 11.829, 18.539], [-9.167, 9.489, 18.542], [-8.577, 7.162, 18.486], [-7.958, 13.556, 18.409], [-12.16, 12.396, 18.551], [-11.575, 10.068, 18.508], [-10.942, 7.753, 18.421], [-10.34, 14.158, 18.488], [-14.572, 12.972, 18.505], [-13.946, 10.656, 18.432], [-13.339, 8.348, 18.502], [-12.735, 14.736, 18.552], [-16.34, 11.253, 18.495], [-15.738, 8.922, 18.547], [-15.163, 6.583, 18.549], [-9.321, 13.174, 20.499], [-8.722, 10.851, 20.499], [-8.123, 8.528, 20.499], [-7.524, 6.204, 20.499], [-11.718, 13.755, 20.499], [-11.119, 11.432, 20.499], [-10.52, 9.108, 20.499], [-9.92, 6.785, 20.499], [-14.115, 14.336, 20.499], [-13.516, 12.013, 20.499], [-12.916, 9.689, 20.499], [-12.317, 7.366, 20.499], [-15.912, 12.594, 20.499], [-15.313, 10.27, 20.499], [-14.714, 7.947, 20.499], [-10.12, 10.464, 22.5], [-9.521, 8.14, 22.5], [-8.922, 14.53, 22.5], [-8.323, 12.206, 22.5], [-12.517, 11.045, 22.5], [-11.918, 8.721, 22.5], [-11.319, 6.398, 22.5], [-10.72, 12.787, 22.5], [-14.914, 11.626, 22.5], [-14.314, 9.302, 22.5], [-13.715, 6.979, 22.5], [-13.116, 13.368, 22.5], [-7.724, 9.883, 22.5], [-16.112, 7.56, 22.5], [-15.513, 13.949, 22.5]]}, "run_times": ["search of a film's placings with PET-MAD (132 atoms): 114 s on 16 vCPUs (AMD EPYC).", "r²SCAN+rVV10 relaxation of a slab (132 atoms): 908 s on 60 vCPUs (AMD EPYC).", "r²SCAN+rVV10 relaxation of a slab, 4 runs (60 to 72 atoms): 136 to 1,010 s each on 16 vCPUs (AMD EPYC, Intel Xeon)."]}